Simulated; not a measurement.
{"formula": "Zr2Al4C5", "space_group": "R-3m", "property": "plasma frequency and Fermi velocity", "method": {"name": "r²SCAN", "program": "The DFT code and BoltzTraP2 26.3.1", "known_error": "In our tests on 28 metals, its plasma frequencies missed the measured ones by 13% in the median and were mostly too high, most of all in the magnets Fe and FeSn, at 1.7 and 2.6 times the measured."}, "notes": ["BoltzTraP2 interpolated the bands from 484 irreducible k-points. The sums over the Fermi surface are at 300 K, without spin–orbit coupling. The plasma frequency is Drude's, unscreened. All electrons are taken to have one mean free path λ, which isn't calculated. Correlations that make electrons heavier are left out.", "The remaining notes are on the crystal's structure and ground state.", "A measured crystal that otherwise matches it is reported with a distortion to a lower symmetry, which the calculated one lacks."], "structure": {"cell": {"a": 3.342, "c": 41.013}, "sites": [["Zr", "6c", 0, 0, 0.3665], ["Al", "6c", 0, 0, 0.0891], ["Al", "6c", 0, 0, 0.1891], ["C", "3a", 0, 0, 0], ["C", "6c", 0, 0, 0.1363], ["C", "6c", 0, 0, 0.2662]], "relaxed_in": "r²SCAN", "starting_structure": "a measured one from the Crystallography Open Database"}, "values": {"plasma_frequency_eV": 2.32, "rms_fermi_velocity_1e5_m_per_s": 3.71, "resistivity_times_mean_free_path_1e-16_ohm_m2": 40.1, "lowest_plasma_frequency_eV": 1.06, "highest_plasma_frequency_eV": 2.74, "resistivity_times_mean_free_path_along_best_axis_1e-16_ohm_m2": 30.2, "resistivity_times_mean_free_path_along_worst_axis_1e-16_ohm_m2": 118}, "ground_state": {"method": "r²SCAN", "program": "dft", "energy_above_hull_meV_per_atom": 28, "magnetic_order": "none"}, "notes_on_the_results": {"notes": ["The plasma frequency is 2.74 eV in the ab plane and 1.06 along c, with a root mean square of 2.32.", "The resistivity times λ is 30.2 × 10⁻¹⁶ Ω m² in the ab plane and 118 along c, with a harmonic mean of 40.1.", "The remaining notes are on the crystal's structure and ground state.", "The crystal's relaxation began in space group R3m with 11 atoms in the primitive cell, and ended within 0.03 Å of the higher symmetry of space group R-3m."]}, "run_times": {"this_property": ["r²SCAN single point with band energies (11 atoms, 361 k-points, bands at 72 k-points): 8 s on 4 vCPUs (AMD EPYC).", "r²SCAN single point with band energies, 4 runs (11 atoms, 361 k-points): from 4 s (bands at 165 k-points) to 6 s (bands at 484 k-points) on 16 vCPUs (AMD EPYC), summing to 20 s.", "BoltzTraP2, band interpolation and Boltzmann transport, 3 runs (11 atoms, 6 bands): from 3 s (165 irreducible k-points) to 5 s (484 irreducible k-points) on 4 vCPUs (AMD EPYC), summing to 12 s.", "Together these used 6.7 vCPU-minutes."]}}